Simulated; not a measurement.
{"formula": "Sr2Ta2O7", "space_group": "Cmc2_1", "property": "piezoelectric response", "method": {"name": "r²SCAN, from the Berry phases and stresses of strained cells, the Born charges and the vibrations at Γ, at 0 K", "program": "dft", "known_error": "In our tests of r²SCAN on three crystals like wurtzite, d₃₃ was 2 to 20% from the measured one, and a soft crystal's coefficients, or those whose electrons' and atoms' parts largely cancel, can be much further off."}, "notes": ["The coefficients are the independent ones of one domain, in Voigt's notation, with x along a and y in the plane of a and b. e is for a held strain, and d for a free crystal.", "The values leave out spin–orbit coupling.", "The remaining notes are on the crystal's structure and ground state.", "In a wide-gap oxide of Ti, V, Nb, Ta, Mo or W, the gap in r²SCAN is typically 0 to 15% below the measured edge of absorption, by our tests."], "caution": "Some of these results are doubtful; see the notes after them.", "structure": {"cell": {"a": 3.959, "b": 27.291, "c": 5.7}, "sites": [["Sr", "4a", 0, 0.0533, 0], ["Sr", "4a", 0, 0.2133, 0.4835], ["Ta", "4a", 0, 0.3402, 0.4918], ["Ta", "4a", 0, 0.4449, 0.9975], ["O", "4a", 0, 0.0471, 0.501], ["O", "4a", 0, 0.1494, 0.9979], ["O", "4a", 0, 0.292, 0.7231], ["O", "4a", 0, 0.2954, 0.2468], ["O", "4a", 0, 0.3985, 0.7515], ["O", "4a", 0, 0.403, 0.267], ["O", "4a", 0, 0.4978, 0.7411]], "relaxed_in": "r²SCAN", "starting_structure": "a calculated one from the Materials Project"}, "values": {"largest_longitudinal_e_C_per_m2": null, "largest_longitudinal_d_pC_per_N": null, "largest_shear_d_pC_per_N": null, "size_of_hydrostatic_d_pC_per_N": null, "largest_longitudinal_g_mV_m_per_N": null, "largest_thickness_coupling_k2_percent": null, "largest_shear_thickness_coupling_k2_percent": null, "largest_clamped_film_e31f_C_per_m2": null, "largest_harvesting_figure_GPa": null, "e_C_per_m2": null, "d_pC_per_N": null}, "ground_state": {"method": "r²SCAN", "program": "dft", "energy_above_hull_meV_per_atom": 0, "magnetic_order": "none"}, "notes_on_the_results": {"notes": ["The numbers that follow are only as calculated, and are too unsure to count as results. A small error in the forces would change the coefficients e by more than a quarter, mostly through the vibration at 23 cm⁻¹. That vibration's kinetic energy is 48% O, 41% Sr and 11% Ta.", "Piezoelectric stress coefficients, with x along a and y in the plane of a and b: e₁₅ = −0.17, e₂₄ = 0.15, e₃₁ = 1.12, e₃₂ = 5.54 and e₃₃ = 2.35 C/m². Strain coefficients, for a free crystal, as calculated but too unsure to count: d₁₅ = −1.6, d₂₄ = 3.5, d₃₁ = −6.9, d₃₂ = 40.8 and d₃₃ = 5.8 pC/N.", "Elastic constants, with the atoms free and no field: C₁₁ = 363, C₁₂ = 73.1, C₁₃ = 111, C₂₂ = 142, C₂₃ = 41.8, C₃₃ = 245, C₄₄ = 44.0, C₅₅ = 107 and C₆₆ = 71.0 GPa.", "The longitudinal e is largest in size along (x, y, z) = (0.00, 0.67, 0.75), at +2.91 C/m². Of that, 0.00 comes from the electrons with the atoms held, and +2.91 from the atoms' shifts, to which the vibration at 23 cm⁻¹ (48% O, 41% Sr and 11% Ta, by kinetic energy) gives +3.33.", "The coupling k² of a plate's longitudinal thickness vibration is too unsure to count as a result, since a strain or a vibration is so soft that a small error in its stiffness would change it by more than a quarter. A shear thickness vibration's k² is too unsure to count as a result, since a small error in the forces would change it by more than a quarter.", "A clamped film's transverse coefficient e₃₁,f is too unsure to count as a result, since a small error in the forces would change it by more than a quarter.", "The strain coefficients d are too unsure to count one by one, since together they would change by more than a quarter with C₁₁, C₂₂, … C₆₆ each 1 GPa stiffer and the vibrations stiffer by their likely error. Most of that change comes from the vibrations, the lowest of which is at 23 cm⁻¹. So stiffened, the largest longitudinal d would be 6.2 pC/N, a plate's largest voltage coefficient g would be 19.8 mV m/N and the largest shear coefficient would be 13.8 pC/N. The hydrostatic coefficient is too unsure to count as a result, since a small error in the forces would change it by more than a quarter. The least principal strain coefficient for a field along the polar axis is too unsure to count as a result, since a small error in the forces would change it by more than a quarter.", "Those oversensitive figures came out as follows: the longitudinal k² 8.4%, the shear k² 6.9%, e₃₁,f 5.14 C/m², e₃₁,f²/ε 19.3 GPa, the largest longitudinal d 18.3 pC/N, a plate's largest g 41.7 mV m/N, the largest shear coefficient 47.7 pC/N, the hydrostatic coefficient 39.6 pC/N and the least principal strain coefficient −6.9 pC/N.", "The lowest vibration at Γ, at 23 cm⁻¹, is too near zero to tell whether the crystal would distort."]}, "run_times": {"this_property": ["r²SCAN DFPT Γ-point phonons, permittivity and Born charges with their ground state (22 atoms, 40 k-points, 384-point k-mesh for the field's response in a reduced basis): 11 min on 16 vCPUs (AMD EPYC).", "r²SCAN single point with Berry-phase polarisation, 7 runs (22 atoms, 245 k-points): 48 s to 2.1 min each on 16 vCPUs, summing to 10 min.", "Together these used 5.7 vCPU-hours."]}}